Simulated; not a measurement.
{"title": "A matched pair for the selective deposition of Mo: MoCl₅, with no inhibitor, on nitrided Si and on SiO₂", "precursor": "MoCl₅ [molybdenum pentachloride]", "co-reactant": "H₂ [hydrogen]", "series": ["Selective deposition: MoCl₅ [molybdenum pentachloride], with no inhibitor, on two surfaces. The first is each member in turn, and the second is amorphous SiO₂ with 4.1 OH per nm²", "Selective deposition: each precursor, with no inhibitor, on two surfaces. The first is Si(100)-(2×1), with one NH₂ and one H on each dimer, and every NH₂ on the same side of the row, and the second is amorphous SiO₂ with 4.1 OH per nm²"], "method": "Plane-wave PAW DFT, on periodic slabs. Learned potentials quenched any glass and proposed the poses and paths, and r²SCAN+rVV10 refined the lowest, so it gives the structures, bond lengths and charges. The other functionals' energies are single points on those structures, with hybrids only where the slab has a gap. A lower pose or path may exist, and only a few sorts of first reaction were searched.", "known_errors": "Such calculations failed our test of whether they predict a measured selectivity. A kinetic rule, which we fixed beforehand, turned their energies into a call of growth on one surface, on the other, or with no selectivity. It was right for 22 of 50 published cases (44%), where always saying “no selectivity” is right for 25. Of the 25 selective cases it got 6 and had 3 backwards, and it called 9 of the other 25 selective. Where all the functionals agreed it was right for 19 of 38. On 24 further cases it got 11, as does that same guess. This tests the slabs, the energies and that rule together, and says nothing of any one energy's accuracy. The simpler comparisons of rates that are given here weren't tested themselves, and neither they nor the methods' agreement should be read as a forecast of whether or where a film grows. Each surface is one small, ideal patch, which is taken to stay as it is. A rate is that of the most reactive site that was found, however scarce, so a face with few such sites can seem as reactive as one with many. Steps, grain boundaries, dirt, later reactions, the precursor's decomposition in the gas and the growth of nuclei are left out, so a ratio of first steps' rates isn't a film's selectivity. This method's transition states missed our check against measurements: r²SCAN+rVV10 put 18 of 19, mostly of small molecules on silicon and metals, lower against the gas than experiments do, and was off by 0.38 eV on average (76% of their mean size, or 3.7 decades in a rate at 250 °C), and rev-vdW-DF2 by 0.30 eV (59%). A second check judged r²SCAN+rVV10's mean errors by pass marks that we fixed beforehand. Its measurements are mostly of small molecules, and its desorptions mostly of weakly bound ones, near 200 K. The 55 free-energy barriers to desorption from metals were 22% off, mostly too high, which passes, but is no better than guessing one value for all (rev-vdW-DF2 was 30% off, mostly too low, and misses). Without Au and Ag r²SCAN+rVV10's error is 32%, which would miss. The 31 on bare oxides and graphite were 18% off, which passes (rev-vdW-DF2 was 29% off, and misses). The 20 prefactors of desorption were 1.5 decades off, mostly too high, which only just passes, but is no better than guessing one value for all. The 16 free-energy barriers to a first reaction on metals were 26% off, mostly too low, which misses (rev-vdW-DF2 was 26% off, mostly too low, and misses). The 14 free-energy barriers to a layer's decomposition on metals were 51% off, mostly too high, which misses, and is no better than guessing one value for all (rev-vdW-DF2 was 50% off, and misses). The worst was four times too high, in a perfect layer that left its fragments no free site, and 3 more layers gave no value. The 10 chances that a precursor reacts at a collision were 4.2 decades off, too high in 8, which misses, and is no better than guessing one value for all (rev-vdW-DF2 was 4.0 decades off, too high in 8, and misses). About half of those references are our estimates from the dose that saturates a face, whereas the calculation is for its best site. The 12 chances that H₂ or CH₄ reacts at a collision with a metal were 1.6 decades off, too high in 12, which passes (rev-vdW-DF2 was 1.0 decades off, too high in 10, and passes). The 43 full layers' densities were 27% off, which misses. On metals the outcome was right for 42 of 43 molecules that react on heating, and 18 of 27 that leave whole, which misses. Another 5 of its slowest cases hadn't ended. No rate was checked for a precursor of Mo, Ru or Hf, on a native oxide, or for any precursor on a layer. The SiO₂ slab isn't in its lowest form. The values here count from the slab as it was prepared, unless they say otherwise.", "definitions": "Energies are electronic ones, in eV, with no zero-point term. A binding energy, a top and a reaction energy count from the surface and the molecule apart, and are negative where they lie lower. A reaction's top is its highest saddle, or what stands in for one, and its products may lie higher still. Its barrier is that top above the whole molecule's bound state, as it's given. No barrier was searched between that state and the gas or a path's start, so the desorption barrier is taken as the binding's size. A reaction's values are those of the site where its path was followed, and its product may lie lower at another. A table of the fastest reaction's rates takes each method's own fastest at each temperature. A star marks what is bound to the surface, and ·H a molecule or ligand that has taken up a hydrogen.", "rates": {"about": "Rates are by transition-state theory, from each named method's energies on r²SCAN+rVV10's structures, with a value for each temperature. The spread is the range of the methods' logarithms. rev-vdW-DF2 and optB88-vdW are close kin, so their agreement shows little. Gases are ideal, with their translation, rigid rotation, symmetry number and spin. Calculated vibrations are r²SCAN+rVV10's harmonic ones, of the whole molecule and of the surface's light atoms that it engages. A small imaginary one counts as real, and any under 50 cm⁻¹ is raised to that. Estimated vibrations come from a rule of ours, which turns a gas's rigid motions into soft vibrations and is fitted to calculated ones, so their prefactors are only typical ones. On 919 calculated states, most of them outside that fit, it misses the free energy's thermal part by 12% on average (about 13-fold in a rate at 280 °C), and by far more with bulky ligands, so it's shifted to match a like calculated state where there is one. Where H₂ meets a precursor's fragment, the estimate for a top or an added product is instead the median of the like calculated ones, which misses those by 7% on average. Every site is taken to cover 0.2 nm², to match the calculated one, to ignore its neighbours and to trap each molecule that strikes it while it's empty. Desorption follows from that by detailed balance. “At once” marks a constant over kT/h, about 10¹³ s⁻¹, where this theory fails and no spread is given. A reaction's rate is how fast an unreacted site is converted for good, if that were its only reaction. A product can fall back until its by-product leaves, or until a further step uses it up, which is assumed to take a second. Only the time that a site spends unreacted is counted, so a rate can exceed that step's. The rate includes the wait for a molecule, so it can't exceed the collisions, and methods that all reach that limit may still differ on the barrier. Tunnelling, other conformers and a weakly bound molecule's free gliding are left out, so the spread isn't the whole error. These are single steps on an ideal face, and not rates of growth.", "celsius": [250, 400, 550], "pressures_Pa": {"co-reactant": 100}}, "surfaces": {"nitrided Si": {"is": "Si(100)-(2×1), with one NH₂ and one H on each dimer, and every NH₂ on the same side of the row", "slab's_band_edges_from_the_vacuum_eV": {"r²SCAN+rVV10": {"highest_filled": -4.52, "lowest_empty": -3.01}, "HSE06-D3(BJ)": {"highest_filled": -4.82, "lowest_empty": -2.85}}}, "SiO₂": {"is": "amorphous SiO₂ with 4.1 OH per nm²", "note": "This is one patch of 1.5 nm² of one glass, whose sites differ from each other and from other patches'. It has strained small rings, and hollows about 5 Å deep.", "slab's_band_edges_from_the_vacuum_eV": {"r²SCAN+rVV10": {"highest_filled": -8.15, "lowest_empty": -1.93}, "HSE06-D3(BJ)": {"highest_filled": -9.09, "lowest_empty": -1.75}}}}, "precursor_on_the_clean_surfaces": {"nitrided Si": {"cell": "1.18 nm², 88 atoms before the gas, 2×2 k-points and 510 eV", "doubts": ["Some of these results are doubtful; see the notes after them."], "whole_molecule": "No adsorbed state in which it stays whole is given.", "fastest_reaction_by_r²SCAN+rVV10_at_400_C": {"equation": "N–H* + MoCl₅ → N–MoCl₄* + HCl", "doubts": ["Some of these results are doubtful; see the notes after them."], "sort": "exchange of its Cl with the face's N–H", "lengths_at_its_top_Å": {"N–H, parting": 1.36, "Mo–Cl, parting": 2.32, "Mo–N, forming": 2.12}, "top_eV": {"r²SCAN+rVV10": -1.23, "rev-vdW-DF2": -1.14, "optB88-vdW": -1.27, "HSE06-D3(BJ)": -1.32, "spread": "0.18 eV (15%)"}, "reaction_energy_with_the_by_product_in_the_gas_eV": {"r²SCAN+rVV10": -0.58, "rev-vdW-DF2": -0.53, "optB88-vdW": -0.65, "HSE06-D3(BJ)": -0.65, "spread": "0.12 eV (21%)"}, "desorption_barrier_of_the_by_product_eV": {"r²SCAN+rVV10": 1.05, "rev-vdW-DF2": 0.7, "optB88-vdW": 0.77, "HSE06-D3(BJ)": 1.54, "spread": "0.84 eV (80%)"}, "vibrations": "calculated", "notes_on_the_results": {"doubts": ["A stretch of its way has no located saddle, and a higher one may lie there.", "One of its bonds parts where no saddle was located, so its saddle is that of another stage.", "Bonds other than its own changed too, and the energies include that.", "At its path's end the HCl has given its proton to another atom, so its desorption energy includes its forming again."]}}, "other_reactions": [{"equation": "Si–H* + MoCl₅ → Si–Cl* + MoHCl₄", "r²SCAN+rVV10": {"top_eV": -0.61, "reaction_energy_with_the_by_product_in_the_gas_eV": -0.28}}, {"equation": "MoCl₅ → MoCl₅*, with new covalent bonds", "r²SCAN+rVV10": {"top_eV": -0.58, "reaction_energy_eV": -1.59}, "notes_on_the_results": {"doubts": ["At 400 °C its product mostly falls back."]}}], "notes_on_the_results": {"doubts": ["No bound state is given, since the lowest pose that seemed whole has one or more of its halogens bonded to the face, and so has reacted."]}}, "SiO₂": {"cell": "1.45 nm², 101 atoms before the gas, 1×1 k-points and 540 eV", "whole_molecule": {"held_by": "1 bond between its Mo and the face's O and 1 hydrogen bond between its Cl and the face's H", "shortest_distances_Å": {"its Mo to the face's O": 2.28, "its Cl to the face's H": 2.11}, "bader_charge_of_the_bound_molecule_e": -0.04, "binding_energy_eV": {"r²SCAN+rVV10": -1.08, "rev-vdW-DF2": -0.9, "optB88-vdW": -1.18, "HSE06-D3(BJ)": -1.15, "spread": "0.28 eV (26%)"}, "vibrations": "calculated", "desorption": {"log10_prefactor_per_second_at_400_C": 17.6, "log10_rate_constant_per_second": {"r²SCAN+rVV10": [8.3, 10.4, 11.7], "rev-vdW-DF2": [11.7, 12.8], "optB88-vdW": [7.4, 9.7, 11.1], "HSE06-D3(BJ)": [7.6, 9.9, 11.3]}}}, "fastest_reaction_by_r²SCAN+rVV10_at_400_C": {"equation": "O–H* + MoCl₅ → O–MoCl₄* + HCl", "doubts": ["Some of these results are doubtful; see the notes after them."], "sort": "exchange of its Cl with the face's O–H", "lengths_at_its_top_Å": {"O–H, parting": 1.83, "H–Cl, forming": 1.31, "Mo–O, forming": 1.96}, "barrier_eV": {"r²SCAN+rVV10": 0.66, "rev-vdW-DF2": 0.6, "optB88-vdW": 0.56, "HSE06-D3(BJ)": 0.64, "spread": "0.10 eV (15%)"}, "reaction_energy_with_the_by_product_in_the_gas_eV": {"r²SCAN+rVV10": -0.2, "rev-vdW-DF2": -0.15, "optB88-vdW": -0.4, "HSE06-D3(BJ)": -0.35, "spread": "0.25 eV (125%)"}, "the_same_with_the_product_settled_to_a_lower_form_which_the_rates_do_not_use_eV": {"r²SCAN+rVV10": -0.67, "rev-vdW-DF2": -0.5, "optB88-vdW": -0.65, "HSE06-D3(BJ)": -0.72, "spread": "0.22 eV (33%)"}, "desorption_barrier_of_the_by_product_eV": {"r²SCAN+rVV10": 0.34, "rev-vdW-DF2": 0.31, "optB88-vdW": 0.4, "HSE06-D3(BJ)": 0.37, "spread": "0.09 eV (26%)"}, "vibrations": "calculated", "log10_prefactor_per_second_at_400_C": 13.3, "notes_on_the_results": {"doubts": ["Another proposed path, which might be lower, came to nothing in DFT."]}}, "other_reactions": [{"equation": "MoCl₅ → MoCl₄* + Cl*", "no_result": "DFT followed it, but its top, its product or its rate was unsound, so its values are left out. As calculated it wasn't clearly faster than those that are given, though it might be."}]}}, "comparison": {"about": "These are calculated steps on ideal slabs, and no forecast of whether or where a film grows, even where the methods agree. A rule that we built on such steps called 22 of 50 published cases of selective deposition rightly (44%), where always saying “no selectivity” gets 25. What follows comes from the same states as the rates above. The precursor's uptake is how often an empty site gains it for at least a second. Where the bound molecule stays that long, every collision is assumed to count, less any that a calculated saddle before that state turns back. Otherwise it's the collisions times the chance of its likeliest reaction that leaves its central atom there. It has a range where a product can fall back or carry that atom off, or where the whole molecule, if it ignored its neighbours, would fill most sites but leaves within a second, as the further step that uses that state up takes a second or no time. Where r²SCAN+rVV10 has a by-product leave within that second, its calculated exit is the further step, and gives no range.", "log10_of_the_precursor's_uptake_on_nitrided Si_over_that_on_SiO₂": {"r²SCAN+rVV10": [1.0, 1.8, 2.2], "rev-vdW-DF2": [2.0, 2.5, 2.8], "optB88-vdW": [0.0, 0.4, 1.0], "HSE06-D3(BJ)": [0.3, 1.1, 1.6], "spread": [2.0, 2.1, 1.8]}, "at_400_C": "By r²SCAN+rVV10, on nitrided Si the precursor is taken up by reacting (N–H* + MoCl₅ → N–MoCl₄* + HCl), at about 10^4 s⁻¹. On nitrided Si part of that reaction's way has no calculated top, so the rate may be too high. On nitrided Si the precursor also reacts and leaves again (Si–H* + MoCl₅ → Si–Cl* + MoHCl₄), at about 10^2 s⁻¹, which doesn't deposit its central atom but changes the face. On SiO₂ the precursor is taken up by reacting (O–H* + MoCl₅ → O–MoCl₄* + HCl), at about 10^2 s⁻¹. On SiO₂ that reaction may have an easier way than the one that is given, so the rate may be too low. Its calculated uptake is at least tenfold faster on nitrided Si by r²SCAN+rVV10, rev-vdW-DF2 and HSE06-D3(BJ), but within tenfold on the two by optB88-vdW. It's over 1 s⁻¹ on both by all 4 methods."}}